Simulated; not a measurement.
{"formula": "PbSe6Br2", "space_group": "C2/m", "property": "relaxed structure and formation energy", "method": {"name": "r²SCAN+rVV10", "program": "dft", "known_error": "On layered crystals in our tests, it missed measured formation enthalpies by 0.08 eV per atom and volumes by 1.9% on average. Its competing phases and elements may have used any of our builds. Put on one zero, their energies agreed within 0.13 meV per atom in nine of ten, but about one magnetic run in fifty ended in another state."}, "notes": ["The values with spin–orbit coupling rest on a further run, with no atom moved. All the others leave it out. In our tests on four compounds of Pb, formation energies lay 0.12 eV per atom below measured enthalpies on average without the coupling, and 0.03 below with it.", "The hull is built from a list of measured and predicted phases of these elements, in the same method. Most of those were relaxed by a learned potential and then loosely by DFT, which in a few left the potential's cell as it was.", "Without spin–orbit coupling, which lowers free atoms of Tl, Pb, Bi and Po, the cohesive energy is too high.", "A label such as Se1 counts that element's sites, in the structure's order.", "The formation energy is relative to fcc Pb, trigonal Se and solid Br₂.", "Our list of phases has no other structure of this formula, so none was compared."], "caution": "Some of these results are doubtful; see the notes after them.", "structure": {"cell": {"a": 9.717, "b": 13.461, "c": 4.314, "beta": 103.29}, "sites": [["Pb", "2a", 0, 0, 0], ["Se", "4i", 0.3297, 0, 0.193], ["Se", "8j", 0.1247, 0.3589, 0.0958], ["Br", "4h", 0, 0.1545, 0.5]], "relaxed_in": "r²SCAN+rVV10", "before_relaxation": {"source": "a calculated one, made by putting other elements into a structure from the Materials Project or the Crystallography Open Database and relaxing it with the learned potential PET-OMat", "space_group": "P-1", "cell": {"a": 4.503, "b": 8.461, "c": 8.644, "alpha": 108.03, "beta": 95.58, "gamma": 92.17}, "sites": [["Pb", "1a", 0, 0, 0], ["Se", "2i", 0.073, 0.7559, 0.4845], ["Se", "2i", 0.1011, 0.4729, 0.7497], ["Se", "2i", 0.1836, 0.3199, 0.3177], ["Br", "2i", 0.4846, 0.151, 0.8545]]}}, "values": {"formation_energy_eV_per_atom": -0.288, "energy_above_hull_meV_per_atom": 64, "cohesive_energy_eV_per_atom": 2.76, "band_gap_eV": 1.39, "gap_is_direct": false, "least_direct_gap_eV": 1.66, "density_g_per_cm3": 5.09, "volume_Å3_per_atom": 30.51, "magnetic_order": "none", "formation_energy_with_spin_orbit_eV_per_atom": -0.259, "band_gap_with_spin_orbit_eV": 1.32, "least_direct_gap_with_spin_orbit_eV": 1.59, "dimensions_of_bonding": 2, "is_polar": false, "nearest_neighbours_Å": {"Se–Se": 2.37, "Pb–Br": 3.0}, "neighbours": {"Pb": "4 Br at 3.00 Å and 2 Se at 3.12 Å [PbBr₄Se₂ octahedron]", "Se1": "2 Se at 2.37 Å (107° apart) and 1 Pb at 3.12 Å", "Se2": "2 Se at 2.37 Å (97° apart)", "Br": "2 Pb at 3.00 Å (92° apart)"}, "lowest_mixture_of_other_formulas": [{"formula": "Se", "share_of_atoms": 0.667}, {"formula": "PbBr2", "space_group": "Pnma", "share_of_atoms": 0.333, "formation_energy_eV_per_atom": -1.055, "structure_is_from": "the Materials Project"}], "energy_above_that_mixture_meV_per_atom": 64}, "notes_on_the_results": {"notes": ["DFT reaches this structure both by itself and after a learned potential has taken the relaxation's first steps. No distortion of lower symmetry was looked for, except any that an order of spins or orbitals brings, so the crystal may be unstable against one.", "The crystal's relaxation began in space group P-1 with 9 atoms in the primitive cell, and ended within 0.03 Å of the higher symmetry of space group C2/m.", "Through its 2 Se and 4 Br, Pb shares edges with 2 Pb.", "The strongest bonds, judged by their lengths, form layers, and the shortest contact between those is Se–Br at 3.61 Å.", "No moments survive from a start with parallel spins.", "The band gap is indirect, from a point near k = (0, 0.31, 0.5) to a point near k = (0.6, 0, −0.22). The least direct gap lies at a point near k = (0.73, 0.02, −0.24). Here k is in the reciprocal axes of the conventional cell.", "Spin–orbit coupling narrows the gap in r²SCAN+rVV10 little, if at all. In our tests on such compounds of Pb, Bi or Po, that gap was typically 20 to 30% narrower than HSE06's, which may itself be too wide."]}, "run_times": {"relaxation_and_ground_state": ["r²SCAN+rVV10 single point, 2 runs (9 atoms, spin-polarised): 6 s (36 k-points) and 8 s (40 k-points) on 16 vCPUs (AMD EPYC).", "r²SCAN+rVV10 single point (9 atoms, 24 k-points): 12 s on 4 vCPUs (Intel Xeon Platinum 8375C).", "r²SCAN+rVV10 relaxation, 5 runs (9 atoms): from 6 s (24 k-points, 2 steps) to 32 s (40 k-points, 12 steps) on 4 vCPUs, summing to 83 s.", "r²SCAN+rVV10 relaxation (9 atoms, 24 k-points, 4 steps): 6 s on 16 vCPUs (Intel Xeon).", "r²SCAN+rVV10 single point with band energies, 2 runs (9 atoms, 40 k-points): 6 s (bands at 60 k-points) and 8 s (bands at 154 k-points) on 16 vCPUs (AMD EPYC).", "r²SCAN+rVV10 single point with band energies (9 atoms, 40 k-points, bands at 45 k-points): 11 s on 4 vCPUs (AMD EPYC 9R45).", "r²SCAN+rVV10+SOC single point with band energies (9 atoms, 24 k-points, bands at 15 k-points): 25 s on 4 vCPUs (Intel Xeon 6975P-C).", "Together these used 18 vCPU-minutes."]}}